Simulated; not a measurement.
{"formula": "Cu2Al2TeS3", "space_group": "C2", "property": "phonon spectrum", "method": {"name": "harmonic phonons by finite displacements in r²SCAN", "program": "The DFT code for the forces and phonopy 4.13 for the interpolation, with our own scripts for the force constants and sums", "known_error": "In our tests of r²SCAN on insulators without moments, the highest optical frequency at Γ, without any longitudinal shift, was typically 1.3% from the measured one (91 crystals) and the entropy at 298 K 1.2% (62), with nine in ten within about 6 and 4%, but one soft polar mode was 30% too low."}, "notes": ["The force constants are from frozen waves at 6 distinct wavevectors, on a superlattice that is at least 10 Å across.", "The LO–TO splitting is from Born charges and ε∞ found by perturbation theory with r²SCAN.", "The optical frequencies at Γ are without the shift of the longitudinal modes.", "The sums over the modes are given whether or not the crystal survives to each temperature, and leave out anharmonicity and thermal expansion.", "An instability between the calculated wavevectors could be missed, as could a weak one to a uniform strain.", "The Debye temperature is that of a Debye spectrum with the same mean frequency, and can lie far from the usual one, which rests on the sound waves.", "The dispersion's lines are in the reciprocal axes of the conventional cell, and run from Γ up to the wave that doubles the primitive cell. A point with * is interpolated, which is least sure for the lowest branches, and can make a real mode imaginary. At ζ = 0 the longitudinal modes have their shift for that direction.", "Wavevectors q are in the reciprocal axes of the conventional cell.", "The values leave out spin–orbit coupling.", "The remaining notes are on the crystal's structure and ground state.", "r²SCAN puts Cu's and Ag's filled d levels too high, so such a compound's gap is typically 0.6 to 1.1 eV too narrow, and can close."], "structure": {"cell": {"a": 12.073, "b": 5.477, "c": 5.485, "beta": 116.09}, "sites": [["Cu", "4c", 0.1373, 0, 0.8612], ["Al", "4c", 0.1321, 0.5441, 0.4006], ["Te", "2a", 0, 0.2658, 0], ["S", "2b", 0, 0.7727, 0.5], ["S", "4c", 0.25, 0.2785, 0.7402]], "relaxed_in": "r²SCAN", "starting_structure": "a calculated one from the Open Quantum Materials Database"}, "values": {"has_imaginary_modes": false, "highest_frequency_cm-1": 468, "optical_frequencies_at_gamma_cm-1": [73, 76, 97, 101, 124, 141, 164, 174, 188, 232, 250, 259, 268, 279, 292, 365, 373, 406, 408, 423, 426], "highest_longitudinal_frequency_at_gamma_cm-1": 468, "frequencies_at_zone_boundary_cm-1": {"q = (1/2, 1/2, 1/2)": [58, 62, 67, 72, 73, 85, 104, 129, 151, 166, 172, 188, 212, 248, 256, 265, 285, 302, 357, 388, 410, 416, 430, 437], "q = (1, 0, 0)": [59, 67, 71, 82, 84, 90, 91, 129, 152, 164, 177, 189, 194, 244, 253, 263, 292, 292, 350, 399, 405, 423, 441, 447], "q = (0, 0, 1/2)": [61, 73, 75, 84, 86, 95, 119, 127, 144, 152, 169, 195, 228, 241, 263, 266, 277, 290, 349, 393, 411, 420, 426, 442], "q = (1/2, 1/2, 0)": [63, 70, 74, 84, 88, 98, 106, 135, 150, 165, 170, 188, 216, 251, 256, 266, 273, 289, 356, 380, 419, 420, 428, 442], "q = (1, 0, 1/2)": [64, 68, 74, 80, 85, 102, 102, 137, 158, 167, 183, 189, 200, 240, 260, 264, 281, 285, 365, 367, 413, 420, 438, 442]}, "dispersion_cm-1": {"(ζ, 0, 0)": {"ζ = 0": [0, 0, 0, 73, 76, 97, 101, 124, 141, 164, 175, 188, 232, 250, 263, 270, 279, 296, 365, 381, 406, 408, 423, 459], "ζ = 1/4*": [22, 25, 39, 73, 75, 96, 100, 124, 140, 163, 174, 189, 229, 249, 261, 269, 281, 295, 362, 384, 406, 411, 425, 458], "ζ = 1/2*": [43, 45, 67, 74, 76, 94, 98, 128, 137, 161, 173, 191, 219, 247, 257, 267, 286, 294, 356, 390, 405, 416, 431, 455], "ζ = 3/4*": [56, 60, 73, 76, 83, 91, 95, 131, 144, 160, 173, 192, 204, 245, 254, 265, 289, 293, 352, 396, 405, 421, 437, 450], "ζ = 1": [59, 67, 71, 82, 84, 90, 91, 129, 152, 164, 177, 189, 194, 244, 253, 263, 292, 292, 350, 399, 405, 423, 441, 447]}, "(0, ζ, 0)": {"ζ = 0": [0, 0, 0, 73, 76, 97, 101, 124, 141, 164, 173, 188, 233, 254, 259, 268, 280, 292, 368, 373, 406, 418, 426, 455], "ζ = 1/4*": [41, 45, 68, 75, 77, 97, 100, 126, 142, 163, 172, 186, 227, 256, 258, 267, 277, 289, 365, 371, 413, 418, 426, 451], "ζ = 1/2*": [63, 70, 75, 77, 93, 98, 107, 132, 147, 170, 171, 183, 218, 250, 256, 266, 273, 290, 355, 381, 417, 423, 430, 441], "ζ = 3/4*": [64, 69, 74, 82, 87, 95, 97, 133, 151, 169, 176, 184, 205, 245, 256, 265, 281, 291, 351, 395, 410, 426, 437, 438], "ζ = 1": [59, 67, 71, 82, 84, 90, 91, 129, 152, 164, 177, 189, 194, 244, 253, 263, 292, 292, 350, 399, 405, 423, 441, 447]}, "(0, 0, ζ)": {"ζ = 0": [0, 0, 0, 73, 76, 97, 101, 124, 141, 164, 174, 189, 232, 250, 261, 268, 279, 298, 365, 384, 408, 423, 423, 437], "ζ = 1/8*": [21, 30, 44, 74, 76, 95, 100, 125, 141, 162, 173, 189, 232, 248, 261, 267, 280, 296, 361, 387, 409, 421, 425, 438], "ζ = 1/4*": [41, 54, 72, 78, 84, 93, 97, 126, 141, 159, 172, 191, 230, 245, 260, 266, 281, 293, 355, 391, 410, 419, 426, 440], "ζ = 3/8*": [55, 69, 74, 81, 90, 95, 109, 127, 142, 154, 170, 194, 229, 242, 262, 266, 279, 290, 350, 393, 411, 419, 426, 441], "ζ = 1/2": [61, 73, 75, 84, 86, 95, 119, 127, 144, 152, 169, 195, 228, 241, 263, 266, 277, 290, 349, 393, 411, 420, 426, 442]}}, "density_of_states": {"bin_width_cm-1": 25, "percent_of_modes": [0, 1, 12, 13, 3, 6, 9, 5, 4, 4, 9, 8, 0, 0, 4, 4, 8, 8, 1]}, "mean_frequency_cm-1": 223, "mean_frequency_by_element_cm-1": {"Cu": 113, "Al": 312, "Te": 127, "S": 269}, "debye_temperature_of_the_mean_frequency_K": 428, "widest_gap_cm-1": 47, "branch_groups": [{"branches": 13, "range_cm-1": [0, 233], "kinetic_energy_percent": {"Cu": 44, "S": 21, "Te": 21, "Al": 15}}, {"branches": 5, "range_cm-1": [240, 302], "kinetic_energy_percent": {"S": 77, "Al": 12}}, {"branches": 6, "range_cm-1": [349, 468], "kinetic_energy_percent": {"Al": 58, "S": 40}}], "zero_point_energy_meV_per_atom": 41.5, "vibrational_free_energy_meV_per_atom": {"50 K": 41, "100 K": 38, "200 K": 21, "298 K": -5, "600 K": -125, "1000 K": -343}, "vibrational_entropy_J_per_K_mol_atoms": {"50 K": 3.3, "100 K": 9.8, "200 K": 21.1, "298 K": 29.5, "600 K": 45.9, "1000 K": 58.4}, "isochoric_heat_capacity_J_per_K_mol_atoms": {"50 K": 6.2, "100 K": 12.8, "200 K": 19.6, "298 K": 22.2, "600 K": 24.2, "1000 K": 24.7}, "isochoric_specific_heat_at_298_K_J_per_g_K": 0.438, "mean_on_site_force_constant_N_per_m": {"Cu": 59, "Al": 179, "Te": 162, "S": 158}, "rms_displacement_along_one_axis_at_298_K_Å": {"Cu": 0.125, "Al": 0.093, "Te": 0.091, "S": 0.091}, "rms_displacement_along_one_axis_at_0_K_Å": {"Cu": 0.053, "Al": 0.052, "Te": 0.037, "S": 0.05}, "rms_displacement_by_axis_at_298_K_Å": {"Cu": {"a": 0.12, "b": 0.127, "c": 0.125}, "Al": {"a": 0.091, "b": 0.092, "c": 0.096}, "Te": {"a": 0.095, "b": 0.088, "c": 0.092}, "S": {"a": 0.09, "b": 0.091, "c": 0.092}}}, "ground_state": {"method": "r²SCAN", "program": "dft", "energy_above_hull_meV_per_atom": 46, "magnetic_order": "none"}, "notes_on_the_results": {"notes": ["The zone's boundary is listed only where a wave doubles the cell. The softest mode there has 47% of its kinetic energy on Te and 46% on Cu."]}, "run_times": {"this_property": ["r²SCAN single point, 27 runs (8 atoms, 128 k-points): 15 to 21 s each on 4 vCPUs (AMD EPYC), summing to 8.2 min.", "r²SCAN single point, 87 runs (16 atoms, 64 k-points): 9 to 17 s each on 16 vCPUs (AMD EPYC), summing to 18 min.", "r²SCAN DFPT permittivity and Born charges with their ground state (8 atoms, 96 k-points, further k-points of its own for the field's response): 50 s on 16 vCPUs (AMD EPYC).", "phonopy, phonon spectrum and thermal properties from given force constants (8 atoms): 3 s on 4 vCPUs (AMD EPYC).", "phonopy, phonon density of states from given force constants (8 atoms): 2 s on 4 vCPUs (AMD EPYC).", "phonopy, phonon dispersion from given force constants (8 atoms): 1 s on 4 vCPUs (AMD EPYC).", "Together these used 5.6 vCPU-hours."]}}